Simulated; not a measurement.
{"title": "Cl₂ breaking the Si–Si back bond of (*Ge)(*Si)SiCl₂, on Si₀.₅Ge₀.₅(100)-(2×1), with one Cl on each dimer atom (after 1 Cl₂)", "sort": "cleavage of a back bond", "process": "chemical etching, by neutral molecules or atoms in a vacuum, with no ions, light or solvent", "equation": "(*Ge)(*Si)SiCl₂ + Cl₂(g) → (*Ge)SiCl₃ + *SiCl", "notation": "A star marks an atom that is bound to the rest of the solid, a dot a dangling bond, and (g) one molecule or atom in the gas.", "surface": "Si₀.₅Ge₀.₅(100)-(2×1), with one Cl on each dimer atom. The surface had already been through (*Ge)(*GeCl)(*Si)SiCl + Cl₂(g) → (*Ge)(*Si)SiCl₂ + *GeCl₂. Each earlier step gave the lowest such product that a search found, whatever its barrier.", "molecules": ["Cl₂, chlorine"], "series": [{"series": "A molecule breaks one of a surface atom's bonds (the proton's relay: none; the surface: Si₀.₅Ge₀.₅(100)-(2×1), with one Cl on each dimer atom; the site: 1; the bond: to *Si (a back bond); the atom's end groups: Cl₂; the atom's bonds to the solid: 2; the earlier steps: 1 × Cl₂)", "what_changes": "the etchant", "here": "Cl₂"}, {"series": "A molecule breaks one of a surface atom's bonds (the etchant: Cl₂; the proton's relay: none; the surface: Si₀.₅Ge₀.₅(100)-(2×1), with one Cl on each dimer atom; the site: 1; the atom's end groups: Cl₂; the atom's bonds to the solid: 2; the earlier steps: 1 × Cl₂; the kind of bond: one to the solid)", "what_changes": "the bond", "here": "to *Si (a back bond)"}, {"series": "A molecule breaks one of a surface atom's bonds (the etchant: Cl₂; the proton's relay: none; the atom's end groups: Cl₂; the atom's bonds to the solid: 2; the earlier steps: 1 × Cl₂; the kind of bond: one to the solid)", "what_changes": "the surface and its site, and where an atom has unlike bonds the one that breaks", "here": "Si₀.₅Ge₀.₅(100)-(2×1), with one Cl on each dimer atom; site 1; (*Ge)(*Si)SiCl₂; bond to *Si (a back bond)"}, {"series": "A molecule breaks one of a surface atom's bonds (the etchant: Cl₂; the proton's relay: none; the surface: Si₀.₅Ge₀.₅(100)-(2×1), with one Cl on each dimer atom; the site: 1; the atom's end groups at first: Cl; the kind of bond: one to the solid; the earlier steps' gas: Cl₂)", "what_changes": "the number of earlier steps on that atom, and where an atom has unlike bonds the one that breaks", "here": "1, (*Ge)(*Si)SiCl₂, bond to *Si (a back bond)"}, {"series": "A molecule breaks one of a surface atom's bonds (the etchant: X₂; the proton's relay: none; the surface: Si₀.₅Ge₀.₅(100)-(2×1), with one X on each dimer atom; the site: atom 49, (*Ge)(*Si)SiX₂; the bond: to *Si (a back bond); the atom's end groups: X₂; the atom's bonds to the solid: 2; the earlier steps: 1 × X₂)", "what_changes": "the halogen X", "here": "Cl"}], "method": {"slab": "The slab was cut from the bulk crystal, with 7 atomic layers and an H-capped back. The lowest 2 layers and their H are held. For this record DFT relaxed all but the 32 held atoms of the slab's 82 (Ge₂₈Si₂₈H₁₆Cl₁₀), in a periodic cell of 11.07 by 11.07 Å at 90° (1.22 nm²) that is 27.5 Å high.", "dft": "Plane-wave PAW DFT, with a cutoff of 510 eV (around which the plane waves fade out), a 2×2 mesh of k-points shifted from Γ by 0.5 and 0.5 of a step, Gaussian smearing of 0.01 eV and a dipole correction. Each gas is one molecule in a box, at the same cutoff. Structures were converged on r²SCAN+rVV10's own forces, to 0.03 eV/Å unless a doubt says otherwise, by our optimiser, in which a learned potential only chooses the next point. Each energy is then a single point with a search for lower electronic states, magnetic ones included. The values in HSE06-D3(BJ), rev-vdW-DF2 and RPBE are such single points on r²SCAN+rVV10's structures, and not those methods' own minima or saddles. RPBE has no dispersion term, so can put a state that dispersion binds, as it does a large adsorbed molecule, far too high.", "search": "Paths were searched with the potential PET-MAD (PET-MAD-S 1.6, learned from r²SCAN without spin), with D3(BJ) added. From 1 choice of reacting atoms it relaxed 95 poses with the bonds half made, tried to climb from 1 of them to saddles, and drove the bonds from 26 other starts, and found 9 paths, repeats included. The lowest paths, if any, were then tried in DFT. Each saddle has a negative curvature in DFT, and was followed down on both sides. A lower path, or another reaction altogether, may exist. Any barrier between the gas and the path's start wasn't searched for in DFT. Beside those counts, a second search from 21 new starts, with another learned potential, offered DFT no further path. Paths that begin after some other reaction were refused. That was so for 2 of the first search's tries, so another reaction may come first. The lowest product was also sought by a second search, from new starts. Products with no other broken bond were also sought from every side of the bond. The searches for paths gave DFT none of this step. In a further try DFT led the etchant to the bond along 2 open lines, which PET-MAD had helped to choose. On a line, one of the etchant's atoms was held near points 0.2 Å apart while the rest relaxed roughly, and was then let go. Saddles were sought freely from the humps of any line that ended as asked. Of 2 starts, 2 gave the step's new bonds with no other change, and none took the etchant to another atom or bond. The path that is given came from that try.", "clusters": "A value “on a cluster” is the slab's in HSE06-D3(BJ), plus the named method's less HSE06-D3(BJ)'s on H12Cl4Ge2Si4, which is cut from each structure around the reacting atoms, with H on its 12 cut bonds. A gas is its own cluster. Those runs are the DFT code's, all-electron and scalar-relativistic, with the functionals in x2c-TZVPPall with added diffuse functions, and with no counterpoise correction. CCSD(T) is on restricted Hartree–Fock orbitals, with a frozen core and frozen natural orbitals, in x2c-TZVPPall, and MP2 adds the step to x2c-QZVPPall with diffuse functions, without extrapolating. Whatever the cluster leaves out, such as most of a molecule's binding by dispersion, stays the hybrid's. As a test of the cut, the change from r²SCAN+rVV10 to HSE06-D3(BJ) in the barrier differs by 0.03 eV between cluster and slab, or 3% of that value.", "zero_point_terms": "They are harmonic, from the vibrations of 10 atoms at and around the reacting bonds, with all the others held.", "warnings": "The optimiser's points go through the program's interface for dynamics, which can warn of a trajectory's energy whenever the search jumps to an unrelated structure. A real change of electronic state at a given structure shows against its single point, and is then listed as a doubt."}, "known_errors": ["Where 17 saddles from the same search were set against experiments, mostly for small molecules on silicon and metals, r²SCAN+rVV10's energy from the gas was off by 0.38 eV on average (70% of their mean size), and too low in 16. Against seven measured activation energies of eliminations from silanes, halodisilanes and germanes in the gas, r²SCAN+rVV10 with zero-point terms was off by 0.18 eV on average (8%), and missed our mark on the changes between like reactions (0.28 eV off, or about 100% of their mean size). On those molecules ωB97M-V (7%) and CCSD(T) (5%) met our marks. The highest step of one atom's removal didn't predict the measured activation energies of eight whole etches of Si and SiO₂, and missed our mark. Three of those, all by halogens or their atoms, had a stage for which no path to a stable product was found, and the other five were off by 0.8 eV on average (about 80%).", "In a random 44 steps with a whole barrier, a harder search from another seed moved that by a mean 0.04 eV (3%), and lowered no highest saddle by over 0.05 eV, but in two it found only a barrier 0.3 or 0.5 eV (5 or 48%) higher. Of eight with a partial or stray path, it lowered one by 1.05 eV (75% of those barriers' mean). Of 11 with no barrier, it gave a saddle in one. ", "Energies are electronic ones, extrapolated to no smearing, with no zero-point, thermal or entropy terms and no spin–orbit coupling. They hold for this slab and coverage, and the slab's size wasn't varied for this case.", "A surface that earlier steps prepared may not be in its lowest form. "], "doubts": ["In this step both of the molecule's halves form new bonds. A step in which one atom is taken and the rest escapes as a radical wasn't searched, and may be easier.", "The alloy is one random arrangement, with each layer half Ge and every dimer Si–Ge, whereas Ge gathers at a real face.", "Some of these results are doubtful; see the notes after them."], "reacting_bonds": {"mechanism_searched": "The reacting Si atom gains Cl, and the Si atom from which it parts gains Cl.", "site_and_mechanism": "directly", "bonds_to_form": ["Si49–Cl83", "Si42–Cl84"], "bonds_to_break": ["Cl83–Cl84", "Si49–Si42"]}, "outcome": "One saddle was found on the path. A free etchant may well be drawn to another atom first. At the saddle the atoms of one new bond are still 4.2 Å apart. The molecule's second half reaches its atom only as the structure relaxes, on a stretch where no other spin state was tried. It may well land elsewhere, or escape.", "values": [{"quantity": "barrier", "definition": "The energy of the saddle less that of the adsorbed complex. The path itself starts 0.52 eV above the latter, and no barrier between those two was calculated.", "eV": {"r²SCAN+rVV10": 0.8, "CCSD(T) on a cluster": 1.23, "HSE06-D3(BJ)": 0.98, "rev-vdW-DF2": 0.77, "RPBE": 1.35, "ωB97M-V on a cluster": 1.29}, "agreement": "The slab's 3 methods with dispersion span 0.21 eV, or 26% of r²SCAN+rVV10's value.", "zero_point_term_to_add_eV": {"r²SCAN+rVV10": -0.02}}, {"quantity": "saddle's energy from the gas", "definition": "The energy of the saddle less that of the reactants apart. It's negative where the saddle lies below the gas's level.", "eV": {"r²SCAN+rVV10": 0.59, "CCSD(T) on a cluster": 1.03, "HSE06-D3(BJ)": 0.76, "rev-vdW-DF2": 0.58, "RPBE": 1.5, "ωB97M-V on a cluster": 1.08}, "agreement": "The slab's 3 methods with dispersion agree on the sign, and span 0.18 eV, or 31% of r²SCAN+rVV10's value. RPBE, without dispersion, has the same sign as r²SCAN+rVV10.", "zero_point_term_to_add_eV": {"r²SCAN+rVV10": 0.0}}, {"quantity": "reverse barrier", "definition": "The energy of the saddle less that of the path's end.", "eV": {"r²SCAN+rVV10": 3.42, "CCSD(T) on a cluster": 3.78, "HSE06-D3(BJ)": 3.47, "rev-vdW-DF2": 3.07, "RPBE": 3.0, "ωB97M-V on a cluster": 3.97}, "agreement": "The slab's 3 methods with dispersion span 0.40 eV, or 12% of r²SCAN+rVV10's value.", "zero_point_term_to_add_eV": {"r²SCAN+rVV10": -0.05}}, {"quantity": "largest rise", "definition": "Each method's own largest rise from one state to a later one, between the reactants and the products, among the states that it calculated. In r²SCAN+rVV10 it's from the adsorbed complex to the saddle.", "eV": {"r²SCAN+rVV10": 0.8, "CCSD(T) on a cluster": 1.23, "HSE06-D3(BJ)": 0.98, "rev-vdW-DF2": 0.77, "RPBE": 1.5, "ωB97M-V on a cluster": 1.29}, "agreement": "The slab's 3 methods with dispersion span 0.21 eV, or 26% of r²SCAN+rVV10's value.", "zero_point_term_to_add_eV": {"r²SCAN+rVV10": -0.02}}, {"quantity": "adsorption energy", "definition": "The energy of the adsorbed complex less that of the reactants apart. It's negative where the gas binds, before it reacts. Only places near the reacting sites were searched.", "eV": {"r²SCAN+rVV10": -0.21, "CCSD(T) on a cluster": -0.2, "HSE06-D3(BJ)": -0.22, "rev-vdW-DF2": -0.2, "RPBE": 0.15, "ωB97M-V on a cluster": -0.21}, "agreement": "The slab's 3 methods with dispersion agree on the sign, and span 0.02 eV, or 10% of r²SCAN+rVV10's value. RPBE, without dispersion, has the opposite sign to r²SCAN+rVV10.", "zero_point_term_to_add_eV": {"r²SCAN+rVV10": 0.01}}, {"quantity": "reaction energy", "definition": "The energy of the path's end less that of the reactants apart. It's negative where the step releases energy. The product is the minimum in which this path ends, and may not be the lowest.", "eV": {"r²SCAN+rVV10": -2.83, "CCSD(T) on a cluster": -2.75, "HSE06-D3(BJ)": -2.71, "rev-vdW-DF2": -2.49, "RPBE": -1.49, "ωB97M-V on a cluster": -2.89}, "agreement": "The slab's 3 methods with dispersion agree on the sign, and span 0.34 eV, or 12% of r²SCAN+rVV10's value. RPBE, without dispersion, has the same sign as r²SCAN+rVV10.", "zero_point_term_to_add_eV": {"r²SCAN+rVV10": 0.04}}], "rate_constants": {"about": "log₁₀ of rates in s⁻¹ over one saddle at one site, by harmonic transition-state theory. Each takes its method's energies, and r²SCAN+rVV10's quantum vibrations of the atoms that the zero-point terms cover, with those under 50 cm⁻¹ raised to that. The spread is that of the methods with dispersion. It isn't the whole error, since tunnelling, other paths, anharmonic motion and the other atoms' entropy are left out. None is given where a barrier is too low for the theory, or from a molecule that the method binds by under 3kT. They haven't been checked against measurements, and aren't rates of growth or etching.", "tables": [{"of": "From the gas over the saddle. It's for a free site and an ideal gas at 1 Torr, and holds while adsorbed molecules mostly desorb again. None is given where they would mostly fill the site.", "rates": [{"celsius": 25, "log10_per_second": {"r²SCAN+rVV10": -8.5, "CCSD(T) on a cluster": -15.9, "HSE06-D3(BJ)": -11.4, "rev-vdW-DF2": -8.3, "RPBE": -23.9, "ωB97M-V on a cluster": -16.7}, "spread_in_decades": 8.4}, {"celsius": 250, "log10_per_second": {"r²SCAN+rVV10": -3.9, "CCSD(T) on a cluster": -8.2, "HSE06-D3(BJ)": -5.6, "rev-vdW-DF2": -3.8, "RPBE": -12.7, "ωB97M-V on a cluster": -8.6}, "spread_in_decades": 4.8}, {"celsius": 600, "log10_per_second": {"r²SCAN+rVV10": -1.3, "CCSD(T) on a cluster": -3.9, "HSE06-D3(BJ)": -2.4, "rev-vdW-DF2": -1.3, "RPBE": -6.6, "ωB97M-V on a cluster": -4.2}, "spread_in_decades": 2.9}]}, {"of": "From the adsorbed complex over the saddle. The molecule can desorb instead, so this doesn't rank gases by how readily they react.", "rates": [{"celsius": 25, "log10_per_second": {"r²SCAN+rVV10": -1.8, "CCSD(T) on a cluster": -9.2, "HSE06-D3(BJ)": -5.0, "rev-vdW-DF2": -1.4, "RPBE": null, "ωB97M-V on a cluster": -10.2}, "spread_in_decades": 8.8}, {"celsius": 250, "log10_per_second": {"r²SCAN+rVV10": 3.8, "CCSD(T) on a cluster": -0.4, "HSE06-D3(BJ)": 2.1, "rev-vdW-DF2": 4.1, "RPBE": null, "ωB97M-V on a cluster": -0.9}, "spread_in_decades": 5.0}]}, {"of": "Backwards from the path's end over the saddle.", "rates": [{"celsius": 25, "log10_per_second": {"r²SCAN+rVV10": -44.1, "CCSD(T) on a cluster": -50.2, "HSE06-D3(BJ)": -45.0, "rev-vdW-DF2": -38.2, "RPBE": -37.0, "ωB97M-V on a cluster": -53.4}, "spread_in_decades": 15.2}, {"celsius": 250, "log10_per_second": {"r²SCAN+rVV10": -19.4, "CCSD(T) on a cluster": -22.9, "HSE06-D3(BJ)": -19.9, "rev-vdW-DF2": -16.0, "RPBE": -15.3, "ωB97M-V on a cluster": -24.7}, "spread_in_decades": 8.7}, {"celsius": 600, "log10_per_second": {"r²SCAN+rVV10": -6.2, "CCSD(T) on a cluster": -8.3, "HSE06-D3(BJ)": -6.5, "rev-vdW-DF2": -4.2, "RPBE": -3.8, "ωB97M-V on a cluster": -9.4}, "spread_in_decades": 5.2}]}]}, "notes": ["A separate search over sites and conformers found no product of this equation alone that lies more than 0.05 eV below this path's."], "states": {"about": "All of these are r²SCAN+rVV10's, unless a key names another method. An atom's number is its place in the cell, and a bonded neighbour is any atom within about 1.3 times the sum of the covalent radii, which at a saddle can be a mere contact. Energies count from the surface before the step, with any arriving gas far away. An imaginary wavenumber is from DFT's curvature along a direction that the optimiser's model gave, so its size is a lower limit. Bader's charges are left out where their basins were doubtful, and on a slab with covalent bonds between like atoms, where their signs can mislead. Löwdin's are on another scale, and are too positive by the electrons that their orbitals miss, as their mean shows. A slab's gap and edges are those of the whole thin slab at its k-points, surface states and underside included, so they aren't the material's own. Those points omit Γ, so they can overstate even the slab's gap, and serve only to compare states. Where a molecule has no bound empty level, its LUMO is a state of its box. The dipole is the whole cell's, and is positive where its positive end is on top.", "in_order": [{"state": "the surface before the step", "is": "a minimum", "lengths_Å": {"Si49–Si42": 2.34}, "bonded_neighbours_Å": {"Si42": "Si49 2.34, Si37 2.35, Si34 2.38, Ge50 2.41", "Si49": "Cl73 2.04, Cl81 2.06, Si42 2.34, Ge41 2.37"}, "loewdin_charges_e": {"Si42": -0.01, "Si49": 0.67, "mean of all atoms": 0.04}, "gap_eV": {"r²SCAN+rVV10": 1.39, "HSE06-D3(BJ)": 1.81}, "band_edges_from_the_vacuum_eV": {"r²SCAN+rVV10": {"highest_filled": -6.28, "lowest_empty": -4.89}, "HSE06-D3(BJ)": {"highest_filled": -6.56, "lowest_empty": -4.75}}, "dipole_e_Å": -0.89}, {"state": "the arriving gas", "is": "a molecule of Cl₂", "lengths_Å": {"Cl83–Cl84": 1.99}, "bonded_neighbours_Å": {"Cl83": "Cl84 1.99", "Cl84": "Cl83 1.99"}, "loewdin_charges_e": {"Cl83": 0.05, "Cl84": 0.05, "mean of all atoms": 0.05}, "homo_lumo_gap_eV": {"r²SCAN+rVV10": 3.47, "HSE06-D3(BJ)": 4.75}}, {"state": "the adsorbed complex", "is": "a minimum off the path, the lowest that was found with the gas whole, which may lie at another site", "energy_eV": -0.21, "lengths_Å": {"Cl83–Cl84": 2.0, "Cl83–Cl80": 3.08, "Cl83–Cl73": 3.47}, "bonded_neighbours_Å": {"Cl73": "Si49 2.03", "Cl80": "Ge56 2.17", "Cl83": "Cl84 2.00", "Cl84": "Cl83 2.00"}, "loewdin_charges_e": {"Cl73": -0.16, "Cl80": -0.21, "Cl83": 0.04, "Cl84": 0.03, "mean of all atoms": 0.04}, "gap_eV": {"r²SCAN+rVV10": 1.39, "HSE06-D3(BJ)": 1.81}, "dipole_e_Å": -0.93}, {"state": "the path's start", "is": "a minimum", "energy_eV": 0.31, "lengths_Å": {"Si49–Cl83": 4.53, "Si42–Cl84": 3.29, "Cl83–Cl84": 1.99, "Si49–Si42": 2.37}}, {"state": "the saddle", "is": "a saddle", "energy_eV": 0.59, "lengths_Å": {"Si49–Cl83": 4.15, "Si42–Cl84": 2.79, "Cl83–Cl84": 2.14, "Si49–Si42": 2.55}, "angles_deg": {"Cl84–Cl83–Si49": 27, "Si42–Si49–Cl83": 91, "Cl83–Cl84–Si42": 171, "Si49–Si42–Cl84": 54}, "imaginary_wavenumber_per_cm": 88, "bonded_neighbours_Å": {"Si42": "Si34 2.40, Si37 2.45, Si49 2.55, Ge50 2.48", "Si49": "Cl81 2.05, Cl73 2.06, Cl84 2.45, Ge41 2.38, Si42 2.55", "Cl83": "Cl84 2.14", "Cl84": "Cl83 2.14, Si49 2.45"}, "loewdin_charges_e": {"Si42": 0.03, "Si49": 0.69, "Cl83": -0.08, "Cl84": 0.1, "mean of all atoms": 0.04}, "gap_eV": {"r²SCAN+rVV10": 0.87, "HSE06-D3(BJ)": 1.33}, "dipole_e_Å": -0.94}, {"state": "the path's end", "is": "a minimum", "energy_eV": -2.83, "lengths_Å": {"Si49–Cl83": 2.05, "Si42–Cl84": 2.1, "Cl83–Cl84": 3.13, "Si49–Si42": 4.65}, "bonded_neighbours_Å": {"Si42": "Cl84 2.10, Si34 2.32, Si37 2.39, Ge50 2.38", "Si49": "Cl83 2.05, Cl73 2.05, Cl81 2.05, Ge41 2.51", "Cl83": "Si49 2.05", "Cl84": "Si42 2.10"}, "loewdin_charges_e": {"Si42": 0.33, "Si49": 0.9, "Cl83": -0.17, "Cl84": -0.17, "mean of all atoms": 0.04}, "gap_eV": {"r²SCAN+rVV10": 1.65, "HSE06-D3(BJ)": 2.07}, "dipole_e_Å": -0.92}]}, "structures": {"about": "Positions in Å of the reacting groups and the atoms that hold them, with the vacuum along +z. The minima and saddles are r²SCAN+rVV10's. The slab is periodic in its plane, so two bonded atoms may be printed a cell apart.", "the path's start": "Si34 5.56 8.36 12.67; Si37 8.23 5.45 12.55; Ge41 4.15 4.07 13.73; Si42 6.93 6.88 13.98; Si49 5.40 5.48 15.12; Ge50 8.93 7.70 15.16; Cl73 3.83 6.22 16.21; Cl81 6.50 4.48 16.54; Cl83 5.71 8.43 18.55; Cl84 5.89 8.62 16.57", "the saddle": "Si34 5.57 8.31 12.66; Si37 8.21 5.44 12.60; Ge41 4.15 4.09 13.76; Si42 6.89 6.89 14.07; Si49 5.20 5.49 15.36; Ge50 8.94 7.78 15.13; Cl73 3.35 5.89 16.20; Cl81 6.01 4.13 16.66; Cl83 5.68 7.87 18.73; Cl84 6.03 7.38 16.68", "the path's end": "Si34 5.58 8.43 12.38; Si37 8.19 5.48 12.43; Ge41 4.15 4.01 14.38; Si42 6.98 7.11 13.69; Si49 4.58 4.61 16.78; Ge50 8.82 7.83 15.01; Cl73 2.57 4.94 17.06; Cl81 5.20 2.84 17.63; Cl83 5.38 6.01 18.04; Cl84 5.39 6.94 15.05"}, "notes_on_the_results": {"doubts": ["The layer is crowded, with a Cl of the reacting atom 3.00 Å from another atom's, and the energies include that strain or its relief.", "The path's start lies 0.52 eV above the adsorbed complex. No path up to it was converged, so a higher saddle may lie there."]}, "run_times": ["search for the lowest product with the learned potential PET-MAD and D3(BJ), 2 runs (82 to 84 atoms): 160 to 223 s each on 16 vCPUs (AMD EPYC).", "r²SCAN+rVV10 relaxation, with the learned potential PET-MAD choosing the steps, 15 runs (80 to 84 atoms): 36 to 233 s each on 16 vCPUs (AMD EPYC, AMD EPYC 9755, Intel Xeon).", "r²SCAN+rVV10 single point, with a search for lower electronic states, 21 runs (80 to 84 atoms): 72 to 297 s each on 16 vCPUs (AMD EPYC, AMD EPYC 9755, Intel Xeon, Intel Xeon 6975P-C).", "r²SCAN+rVV10 relaxation of a molecule in the DFT code, with the learned potential PET-MAD choosing the steps (2 atoms): 10 s on 8 vCPUs (AMD EPYC).", "r²SCAN+rVV10 single point of a molecule in the DFT code, with a search for lower electronic states (2 atoms): 13 s on 8 vCPUs (AMD EPYC).", "relaxations with the learned potential PET-MAD and D3(BJ) (82 atoms): 105 s on 8 vCPUs (AMD EPYC).", "search for the step's paths with the learned potential PET-MAD and D3(BJ), 2 runs (84 atoms): 1,402 to 4,384 s each on 16 vCPUs (AMD EPYC, Intel Xeon).", "starts for a second search with the learned potential PET-MAD and D3(BJ), 2 runs (84 atoms): 226 to 312 s each on 8 vCPUs (AMD EPYC).", "searches for saddles and their ends with a learned potential, and not DFT, 2 runs (84 atoms): 62 to 85 s each on one shared H100.", "r²SCAN+rVV10 search for saddles and their ends in the DFT code, with the learned potential PET-MAD choosing the steps, 2 runs (84 atoms): 1,976 to 19,373 s each on 16 vCPUs (AMD EPYC, AMD EPYC 9755).", "rev-vdW-DF2 single point of a molecule in the DFT code, with a search for lower electronic states (2 atoms): 9 s on 8 vCPUs (AMD EPYC).", "RPBE single point of a molecule in the DFT code, with a search for lower electronic states (2 atoms): 5 s on 8 vCPUs (AMD EPYC).", "HSE06-D3(BJ) single point of a molecule in the DFT code, with a search for lower electronic states (2 atoms): 9 s on 8 vCPUs (AMD EPYC).", "ωB97M-V single point of a molecule in the DFT code, with a search for lower electronic states (2 atoms): 19 s on 8 vCPUs (AMD EPYC).", "rev-vdW-DF2 single point, with a search for lower electronic states, 3 runs (82 to 84 atoms): 63 to 335 s each on 16 vCPUs (AMD EPYC, Intel Xeon).", "RPBE single point, with a search for lower electronic states, 3 runs (82 to 84 atoms): 52 to 193 s each on 16 vCPUs (AMD EPYC, Intel Xeon).", "HSE06-D3(BJ) single point, with a search for lower electronic states (82 atoms): 18 s on one H200.", "ωB97M-V single point, with a search for lower electronic states (82 atoms): 43 s on one H200.", "HSE06-D3(BJ) single point, with a search for lower electronic states, 2 runs (84 atoms): 23 s each on one H100.", "ωB97M-V single point, with a search for lower electronic states, 2 runs (84 atoms): 48 to 56 s each on one H100.", "r²SCAN+rVV10 force constants by finite differences in the DFT code, 10 runs (82 to 84 atoms): 492 to 2,009 s each on 16 vCPUs (AMD EPYC, AMD EPYC 9755, Intel Xeon, Intel Xeon Platinum 8488C).", "r²SCAN+rVV10 force constants by finite differences in the DFT code (2 atoms): 23 s on 8 vCPUs (AMD EPYC).", "single points on a second search's paths with the learned potential PET-MAD and D3(BJ) (84 atoms): 61 s on 4 vCPUs (AMD EPYC).", "rev-vdW-DF2 single points on 3 structures in the DFT code, with a search for lower electronic states, 2 runs (84 atoms): 347 to 351 s each on 16 vCPUs (Intel Xeon, Intel Xeon 6975P-C).", "RPBE single points on 3 structures in the DFT code, with a search for lower electronic states, 2 runs (84 atoms): 202 to 311 s each on 16 vCPUs (AMD EPYC, AMD EPYC 9755).", "HSE06-D3(BJ) single points on 3 structures in the DFT code, with a search for lower electronic states, 2 runs (84 atoms): 53 to 54 s each on one H100.", "single points of a molecule or a capped cluster in HSE06-D3(BJ), ωB97M-V, r²SCAN+rVV10, in a triple-zeta basis, in the DFT code, 9 runs (2 to 26 atoms): 3 to 96 s each on 8 vCPUs (AMD EPYC, AMD EPYC 9755, Intel Xeon).", "search for open lines to the bond with the learned potential PET-MAD and D3(BJ) (84 atoms): 387 s on 16 vCPUs (Intel Xeon).", "r²SCAN+rVV10 search for a direct attack in the DFT code, with the learned potential PET-MAD choosing the steps, 2 runs (84 atoms): 780 to 968 s each on 16 vCPUs (AMD EPYC).", "first guesses at the step's saddles with the learned potential PET-MAD and D3(BJ) (84 atoms): 183 s on 16 vCPUs (Intel Xeon).", "relaxations with a learned potential, and not DFT (84 atoms): 32 s on one shared H100.", "checks of the proposed structures with the learned potential PET-MAD and D3(BJ) (84 atoms): 23 s on 8 vCPUs (AMD EPYC).", "search for an intact product with the learned potential PET-MAD and D3(BJ) (84 atoms): 262 s on 16 vCPUs (Intel Xeon).", "CCSD(T) of a molecule or a capped cluster in a triple-zeta basis, with MP2 in a quadruple-zeta one, in the DFT code, 4 runs (20 to 22 atoms): 120 to 150 s each on 32 vCPUs (AMD EPYC 9755, Intel Xeon).", "CCSD(T) of a molecule or a capped cluster in a triple-zeta basis, with MP2 in a quadruple-zeta one, in the DFT code (2 atoms): 4 s on 8 vCPUs (AMD EPYC)."]}